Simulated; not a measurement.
{"formula": "Pb2Y2O7", "space_group": "Fd-3m", "property": "electric field gradients and quadrupole couplings", "method": {"name": "r²SCAN", "program": "dft", "known_error": "In our tests on 74 crystals, 83 quadrupole couplings of various elements lay typically 10% from the measured ones, and within 25% four times in five, though small ones can be far off."}, "notes": ["The gradients are for atoms at rest. Vzz is the tensor's principal value of largest size. A coupling is the size of eQVzz/h, for the isotope's tabulated quadrupole moment Q (Stone, IAEA, INDC(NDS)-0833, 2021). A site's number counts its element's sites in the structure's order.", "Spin–orbit coupling is left out, which can move the gradients at and beside Pb. In our tests it moved some heavy elements' by next to nothing, and Bi's in Bi₂Se₃ by over half.", "We haven't compared a gradient at Pb with measurement, so the known error doesn't cover it.", "The remaining notes are on the crystal's structure and ground state.", "The gap in r²SCAN is typically 20 to 30% too narrow, by our tests."], "values": {"sites": {"Pb": {"Vzz_1e21_V_per_m2": 28.9, "asymmetry": 0.0}, "Y": {"Vzz_1e21_V_per_m2": -6.83, "asymmetry": 0.0}, "O1": {"Vzz_1e21_V_per_m2": 0.0}, "O2": {"Vzz_1e21_V_per_m2": -6.91, "asymmetry": 0.21, "Vzz_axis": "along ⟨110⟩", "isotope": "17O", "quadrupole_coupling_size_MHz": 4.28, "highest_NQR_line_MHz": 1.27}}}, "structure": {"origin_choice": 2, "cell": {"a": 10.664}, "sites": [["Pb", "16c", 0, 0, 0], ["Y", "16d", 0.5, 0.5, 0.5], ["O", "8b", 0.375, 0.375, 0.375], ["O", "48f", 0.3477, 0.125, 0.125]], "relaxed_in": "r²SCAN", "starting_structure": "a calculated one from the Materials Project"}, "ground_state": {"method": "r²SCAN", "program": "dft", "energy_above_hull_meV_per_atom": 0, "magnetic_order": "none"}, "notes_on_the_results": {"notes": ["By Löwdin's projections, O2's p orbital along the axis of Vzz holds 1.79 electrons, and the two across it 1.61 each on average. These counts move charge from anions to cations, so they compare only between sites with like neighbours, and to about 0.03 electron. In our tests an imbalance of under 0.2 electron followed the gradient poorly."]}, "run_times": {"this_property": ["r²SCAN single point with electric field gradients (22 atoms, 5×5×5 k-mesh): 6 s on 4 vCPUs (AMD EPYC).", "r²SCAN single point (22 atoms, 5×5×5 k-mesh): 7 s on 4 vCPUs (AMD EPYC).", "Together these used 52 vCPU-seconds."]}}